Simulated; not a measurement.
{"material": "Y2Cu2In", "space_group": "P4/mbm (127)", "method": "Plane-wave PAW DFT in our DFT code, on a perfect, fully ordered crystal, which may really be disordered, or stable only at another pressure or temperature. The main method, r²SCAN, relaxed it at 0 K within its space group, and searched its primitive cell for a lower electronic or magnetic state. Its Fermi surface is in r²SCAN, PBEsol, LAK (the meta-GGA of Lebeda, Aschebrock and Kümmel), HSE06 and r²SCAN with spin–orbit coupling, all from that structure and any moments, with no further search. Spin–orbit coupling is left out unless it's named. The interpolated bands were cut into sheets at a row of energies, for a thermal mean at 295 K, and Chambers's formula was summed over the electrons' semiclassical orbits on them, without magnetic breakdown. Except in any section on phonons, the scattering isn't calculated. Every state is assumed to have either the same mean free path λ or the same relaxation time, whose size then cancels from the weak-field Hall coefficient. In r²SCAN, PBEsol, LAK, HSE06 and r²SCAN with spin–orbit coupling the sheets are the program's coarser ones, since the run with the usual ones failed. The Hall tensors for assumed scattering in r²SCAN, PBEsol, LAK, HSE06 and r²SCAN with spin–orbit coupling, at 295 K, and any bands' parts of them, come instead from further runs, in which our own code summed the weak-field limit of Chambers's formula over the sheets' triangles, with no orbits. Those sheets were cut at the usual accuracy.", "definitions": "The Hall tensor R is that of E = (R B) × J, and is negative for electrons. Its mean is a third of its trace. The Hall density is 1/|eR|, from that mean, and counts the carriers only for a single round pocket. ρλ is the resistivity times an equal path, and its mean is that of the mean conductivity. The Hall mobility is the size of the mean R over the mean resistivity, so in an anisotropic metal it mixes directions. It's left out where the anisotropy is extreme, or puts it above the mobility for every choice of axes. The ballistic conductance is per area of the named plane. x lies along a, y in the plane of a and b, and z at right angles to both.", "tests": "Our tests, as shares of a Hall tensor's largest component (or of 0.5e-10 m³/C, if that is more), for assumed scattering: in the main method, finer meshes and sheets moved about 4,000 metals' tensors at 0 K by a median 0.3%, about one in 100 by over 10%, and the worst by 56%. Our own sum over the triangles stands in for the orbits where the usual sheets failed, where ρλ differs over tenfold between directions, or where the tensors at 0 and 295 K lie very far apart. In PBEsol, VASP with BoltzTraP2 repeated 131 cells of up to 8 atoms within a median 2.5% for equal paths and 5% for equal times, though a tenth were over about 20% off, and the worst 73%. The finer settings moved the mean transverse magnetoresistance at 100 T nm by a median 0.3% of itself and up to 20%, where it's over 0.001%. HSE06's k-mesh is twice as coarse as the others', and neither it nor the phonons' meshes were tested.", "lab_check": "Our Hall coefficients missed their lab check, which was fixed beforehand for equal paths. In 15 nonmagnetic compounds at room temperature, two of them silicides and none an aluminide, the main method's differed from the measured ones by a median 59%, with one sign wrong, and 5 of 14 elements' signs were wrong too. For equal times the compounds' differed by 57%, with no sign wrong. With the phonons' own scattering they differed by 39%, with no sign wrong, in the 14 that gave a value. Most of the measurements are of films or were read off figures, and three doubtful ones were left out. Other studies of three of our worst misses, which we looked for only afterwards, differ from those used by up to tenfold and lie nearer to ours, so these figures may overstate our errors up to twofold.", "series": ["Crystals in P4/mbm with 4 Cu, 2 In and 4 X in the primitive cell: Hall coefficients", "Crystals in P4/mbm with 2 In, 4 Y and 4 X in the primitive cell: Hall coefficients"], "doubts": ["Some of these results are doubtful; see the notes after them."], "with_the_phonons'_scattering": "Its phonons weren't calculated, so its stability is unchecked too.", "Hall_coefficient_at_295_K_for_assumed_scattering_1e-10_m3_C": {"r²SCAN": {"equal_mean_free_paths": {"field along a": 0.735, "field along c": 1.95, "mean": 1.14}, "equal_relaxation_times": {"field along a": 1.09, "field along c": 2.81, "mean": 1.67}}, "PBEsol": {"equal_mean_free_paths": {"field along a": 0.414, "field along c": 2.45, "mean": 1.09}, "equal_relaxation_times": {"field along a": 0.38, "field along c": 1.71, "mean": 0.822}}, "LAK": {"equal_mean_free_paths": {"field along a": 1.11, "field along c": 1.73, "mean": 1.32}, "equal_relaxation_times": {"field along a": 2.01, "field along c": 4.02, "mean": 2.68}}, "HSE06": {"equal_mean_free_paths": {"field along a": 0.954, "field along c": 2.05, "mean": 1.32}, "equal_relaxation_times": {"field along a": 1.37, "field along c": 2.75, "mean": 1.83}}, "r²SCAN with spin–orbit coupling": {"equal_mean_free_paths": {"field along a": 0.742, "field along c": 1.91, "mean": 1.13}, "equal_relaxation_times": {"field along a": 0.852, "field along c": 2.46, "mean": 1.39}}}, "its_mean_for_equal_paths": {"sign": "All 5 methods with a value have it positive, though they share that assumption.", "range_across_methods_1e-10_m3_C": 0.23, "as_percent_of_their_mean_size": 19.0}, "from_that_mean": {"r²SCAN": {"sign": "as of holes", "Hall_density_1e22_per_cm3": 5.48, "Hall_density_per_atom": 1.16, "Hall_mobility_for_each_nm_of_path_cm2_V_s": 0.86}, "PBEsol": {"sign": "as of holes", "Hall_density_1e22_per_cm3": 5.71, "Hall_density_per_atom": 1.2, "Hall_mobility_for_each_nm_of_path_cm2_V_s": 0.811}, "LAK": {"sign": "as of holes", "Hall_density_1e22_per_cm3": 4.74, "Hall_density_per_atom": 1.0, "Hall_mobility_for_each_nm_of_path_cm2_V_s": 0.992}, "HSE06": {"sign": "as of holes", "Hall_density_1e22_per_cm3": 4.73, "Hall_density_per_atom": 0.999, "Hall_mobility_for_each_nm_of_path_cm2_V_s": 0.97}, "r²SCAN with spin–orbit coupling": {"sign": "as of holes", "Hall_density_1e22_per_cm3": 5.51, "Hall_density_per_atom": 1.16, "Hall_mobility_for_each_nm_of_path_cm2_V_s": 0.837}}, "by_band_in_r²SCAN_for_equal_paths": {"about": "The bands near the Fermi level, upwards in energy, but for those with next to no part. Two that a screw axis sticks together on a face of the zone count as one.", "bands": [{"percent_of_the_conductivity": 37.4, "part_of_the_mean_Hall_coefficient_1e-10_m3_C": 2.38}, {"percent_of_the_conductivity": 33.6, "part_of_the_mean_Hall_coefficient_1e-10_m3_C": -0.226}, {"percent_of_the_conductivity": 28.3, "part_of_the_mean_Hall_coefficient_1e-10_m3_C": -0.734}, {"percent_of_the_conductivity": 0.7, "part_of_the_mean_Hall_coefficient_1e-10_m3_C": -0.276}]}, "magnetoresistance": {"about": "The rise of the resistivity in a field, in % and to no finer than 0.001, for equal paths. It depends only on the field times the path. A mean is over fields and currents along x, y and z. These values have no lab check.", "transverse_mean": {"r²SCAN": {"100 T nm": 3.0, "1000 T nm": 45.0}, "PBEsol": {"100 T nm": 3.2, "1000 T nm": 47.0}, "LAK": {"100 T nm": 2.8, "1000 T nm": 44.0}, "HSE06": {"100 T nm": 3.1, "1000 T nm": 45.0}, "r²SCAN with spin–orbit coupling": {"100 T nm": 3.5, "1000 T nm": 54.0}}, "longitudinal_mean": {"r²SCAN": {"100 T nm": 1.2, "1000 T nm": 16.0}, "PBEsol": {"100 T nm": 1.2, "1000 T nm": 17.0}, "LAK": {"100 T nm": 1.1, "1000 T nm": 15.0}, "HSE06": {"100 T nm": 1.2, "1000 T nm": 16.0}, "r²SCAN with spin–orbit coupling": {"100 T nm": 1.1, "1000 T nm": 15.0}}, "in_r²SCAN_at_100_T_nm": {"field along x": {"current along x": 1.6, "current along y": 3.8, "current along z": 2.3}, "field along y": {"current along x": 3.8, "current along y": 1.6, "current along z": 2.3}, "field along z": {"current along x": 3.1, "current along y": 3.1, "current along z": 0.43}}}, "Fermi_surface": {"r²SCAN": {"rho_lambda_1e-16_ohm_m2": {"along a": 17.0, "along c": 9.18, "mean": 13.3}, "mean_speed_1e5_m_s": 4.26, "ballistic_conductance_1e15_S_m2": {"(001)": 0.652, "(100)": 0.458, "(110)": 0.438, "(101)": 0.665, "(111)": 0.651}}, "PBEsol": {"rho_lambda_1e-16_ohm_m2": {"along a": 16.8, "along c": 9.68, "mean": 13.5}, "mean_speed_1e5_m_s": 3.98, "ballistic_conductance_1e15_S_m2": {"(001)": 0.621, "(100)": 0.459, "(110)": 0.444, "(101)": 0.643, "(111)": 0.631}}, "LAK": {"rho_lambda_1e-16_ohm_m2": {"along a": 17.8, "along c": 8.79, "mean": 13.3}, "mean_speed_1e5_m_s": 4.29, "ballistic_conductance_1e15_S_m2": {"(001)": 0.677, "(100)": 0.446, "(110)": 0.424, "(101)": 0.679, "(111)": 0.663}}, "HSE06": {"rho_lambda_1e-16_ohm_m2": {"along a": 17.6, "along c": 9.35, "mean": 13.6}, "mean_speed_1e5_m_s": 4.78, "ballistic_conductance_1e15_S_m2": {"(001)": 0.64, "(100)": 0.444, "(110)": 0.426, "(101)": 0.651, "(111)": 0.635}}, "r²SCAN with spin–orbit coupling": {"rho_lambda_1e-16_ohm_m2": {"along a": 17.7, "along c": 9.2, "mean": 13.5}, "mean_speed_1e5_m_s": 4.19, "ballistic_conductance_1e15_S_m2": {"(001)": 0.648, "(100)": 0.445, "(110)": 0.422, "(101)": 0.658, "(111)": 0.642}}}, "at_0_K": {"Hall_coefficient_1e-10_m3_C": {"r²SCAN": {"equal_mean_free_paths": {"field along a": 1.93, "field along c": 3.16, "mean": 2.34}, "equal_relaxation_times": {"field along a": 1.67, "field along c": 3.96, "mean": 2.44}}}, "largest_change_of_a_component_with_finer_meshes_and_sheets_in_r²SCAN": {"equal_mean_free_paths": {"1e-10_m3_C": 0.004, "percent_of_the_largest_component": 0.1}, "equal_relaxation_times": {"1e-10_m3_C": 0.03, "percent_of_the_largest_component": 0.8}}}, "copper_calculated_likewise": {"Hall_coefficient_at_295_K_1e-10_m3_C": {"with_the_phonons'_scattering": {"r²SCAN": -0.399, "PBEsol": -0.389, "RPBE": -0.477}, "equal_mean_free_paths": {"r²SCAN": -0.357, "PBEsol": -0.358, "LAK": -0.35, "HSE06": -0.375}, "equal_relaxation_times": {"r²SCAN": -0.452, "PBEsol": -0.453, "LAK": -0.444, "HSE06": -0.472}}, "transverse_magnetoresistance_at_100_T_nm_percent": {"r²SCAN": 0.027, "PBEsol": 0.027, "LAK": 0.027, "HSE06": 0.028}}, "structure_in_r²SCAN": {"conventional_cell": {"lengths_A": [7.5037, 7.5037, 3.7474], "angles_deg": [90.0, 90.0, 90.0]}, "primitive_vectors_A": [[7.5037, 0.0, 0.0], [0.0, 7.5037, 0.0], [0.0, 0.0, 3.7474]], "fractional_sites": [["Y", 0.1737, 0.6737, 0.0], ["Y", 0.8263, 0.3263, 0.0], ["Y", 0.3263, 0.1737, 0.0], ["Y", 0.6737, 0.8263, 0.0], ["Cu", 0.3811, 0.8811, 0.5], ["Cu", 0.6189, 0.1189, 0.5], ["Cu", 0.1189, 0.3811, 0.5], ["Cu", 0.8811, 0.6189, 0.5], ["In", 0.0, 0.0, 0.5], ["In", 0.5, 0.5, 0.5]]}, "notes_on_the_results": {"doubts": ["In HSE06 the program warned of a possible lower state, with a gap or unpaired spins, though true metals can get that warning too. None was searched for."]}, "run_times": ["r²SCAN relaxation of the crystal, with a search for lower electronic states, in our DFT code (10 atoms): 218 s on 32 vCPUs (AMD EPYC 9755).", "r²SCAN Fermi sheets at 295 K, with their orbits in a magnetic field, in our DFT code, in which at least one calculation stopped for want of memory: 32 s on 16 vCPUs (AMD EPYC 9R45).", "r²SCAN Fermi sheets at 295 K, with their orbits in a magnetic field, in our DFT code (10 atoms): 88 s on 16 vCPUs (Intel Xeon).", "r²SCAN Fermi sheets at 0 K, with their orbits in a magnetic field, in our DFT code, 2 runs (10 atoms): 85 to 86 s each on 16 vCPUs (AMD EPYC, Intel Xeon).", "PBEsol Fermi sheets at 295 K, with their orbits in a magnetic field, in our DFT code, in which at least one calculation stopped for want of memory: 44 s on 16 vCPUs (AMD EPYC).", "PBEsol Fermi sheets at 295 K, with their orbits in a magnetic field, in our DFT code (10 atoms): 32 s on 16 vCPUs (Intel Xeon).", "LAK Fermi sheets at 295 K, with their orbits in a magnetic field, in our DFT code, in which at least one calculation stopped for want of memory: 67 s on 16 vCPUs (AMD EPYC 9755).", "LAK Fermi sheets at 295 K, with their orbits in a magnetic field, in our DFT code (10 atoms): 80 s on 16 vCPUs (AMD EPYC 9755).", "HSE06 Fermi sheets at 295 K, with their orbits in a magnetic field, in our DFT code, in which at least one calculation stopped for want of memory: 143 s on 16 vCPUs (Intel Xeon).", "HSE06 Fermi sheets at 295 K, with their orbits in a magnetic field, in our DFT code (10 atoms): 52 s on 16 vCPUs (Intel Xeon).", "r²SCAN with spin–orbit coupling Fermi sheets at 295 K, with their orbits in a magnetic field, in our DFT code, in which at least one calculation stopped for want of memory: 113 s on 16 vCPUs (AMD EPYC).", "r²SCAN with spin–orbit coupling Fermi sheets at 295 K, with their orbits in a magnetic field, in our DFT code (10 atoms): 77 s on 16 vCPUs (AMD EPYC).", "r²SCAN Fermi sheets at 295 K, for the sum over their triangles, in our DFT code (10 atoms): 474 s on 16 vCPUs (Intel Xeon).", "PBEsol Fermi sheets at 295 K, for the sum over their triangles, in our DFT code, 2 runs (10 atoms): 50 to 335 s each on 16 vCPUs (AMD EPYC, Intel Xeon).", "LAK Fermi sheets at 295 K, for the sum over their triangles, in our DFT code, 2 runs (10 atoms): 83 to 598 s each on 16 vCPUs (Intel Xeon).", "HSE06 Fermi sheets at 295 K, for the sum over their triangles, in our DFT code, 2 runs (10 atoms): 43 to 919 s each on 16 vCPUs (AMD EPYC, Intel Xeon).", "r²SCAN with spin–orbit coupling Fermi sheets at 295 K, for the sum over their triangles, in our DFT code, in which at least one calculation stopped for want of memory, 2 runs: 68 to 210 s each on 16 vCPUs (AMD EPYC, Intel Xeon).", "r²SCAN with spin–orbit coupling Fermi sheets at 295 K, for the sum over their triangles, in our DFT code, 2 runs (10 atoms): 161 to 507 s each on 32 vCPUs (AMD EPYC, Intel Xeon)."]}